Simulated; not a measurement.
{"formula": "Mg2Pd2InGa", "space_group": "Pmc2_1", "property": "orbital make-up of the electronic states", "method": {"name": "r²SCAN, with Löwdin's projections of the states", "program": "our DFT code", "known_error": "In our tests on 61 crystals, our DFT code and VASP agreed within 0.05 eV on a centre and 1 point on a share nine times in ten, but another choice of orbitals often changes a share by 10 to 60% of itself, and typically moves a centre by 0.1 eV, or by 0.3 for an early metal's d and 0.7 for a metal's p."}, "notes": ["Our DFT code projects the states on free atoms' orbitals, made orthogonal by Löwdin's method, and our own script averages over energy, so counts and shares are approximate.", "A shell's centre is the mean energy of the middle 80% of its filled states, over all its element's atoms, and its marks are the means around their 10% and 90% points. Its count includes its share of the bonds, so a formally empty shell has one too.", "Energies are from the Fermi level, and states are counted down to −12 eV, or −17 for In 5s, In 5p, Ga 4s and Ga 4p. A shell may have gaps between its marks, so its centre is a mean and needn't be a level. Weight in a distant band can pull a mark far out, and the centre too.", "Densities of states are of both spins, and are converged to about 5%, except beside narrow peaks and in dips. Those at the Fermi level are averaged over about 0.1 eV, so beside a steep edge they take in its tail.", "The rest of the states lies in shells that aren't named, such as most elements' outer s, or in no orbital, as between the atoms. Most metals' empty p shells aren't projected on, so their neighbours' counts and shares take in part of that weight.", "These states are calculated without spin–orbit coupling, which would split In 5p."], "structure": {"cell": {"a": 4.226, "b": 8.415, "c": 5.965}, "sites": [["Mg", "2a", 0, 0.2107, 0], ["Mg", "2b", 0.5, 0.0684, 0.2998], ["Pd", "2a", 0, 0.1011, 0.5862], ["Pd", "2b", 0.5, 0.42, 0.0822], ["In", "2a", 0, 0.406, 0.4026], ["Ga", "2b", 0.5, 0.2755, 0.7025]], "relaxed_in": "r²SCAN", "starting_structure": "a calculated one from the Alexandria database"}, "values": {"filled_shells": {"Pd 4d": {"electrons_per_atom": 9.5, "centre_eV": -3.42, "lower_mark_eV": -4.6, "upper_mark_eV": -2.3}, "In 5s": {"electrons_per_atom": 1.2, "centre_eV": -5.68, "lower_mark_eV": -8.8, "upper_mark_eV": -1.2}, "In 5p": {"electrons_per_atom": 2.2, "centre_eV": -3.37, "lower_mark_eV": -7.5, "upper_mark_eV": -0.5}, "Ga 4s": {"electrons_per_atom": 1.3, "centre_eV": -6.42, "lower_mark_eV": -8.8, "upper_mark_eV": -1.3}, "Ga 4p": {"electrons_per_atom": 2.6, "centre_eV": -3.19, "lower_mark_eV": -6.4, "upper_mark_eV": -0.5}}, "states_at_the_fermi_level_per_eV_per_atom": 0.33, "mean_states_per_eV_per_atom_in_ranges_from_the_fermi_level": {"−1.5 to 0 eV": 0.36, "−0.3 to 0 eV": 0.35, "0 to 0.3 eV": 0.3, "0 to 1.5 eV": 0.26}, "shares_at_the_fermi_level_percent": {"Ga 4p": 25, "In 5p": 20, "Pd 4d": 15, "Ga 4s": 5, "In 5s": 4, "the rest": 32}, "states_at_the_fermi_level_per_eV_per_atom_of_its_element": {"Pd 4d": 0.15, "In 5s": 0.086, "In 5p": 0.4, "Ga 4s": 0.097, "Ga 4p": 0.49}}, "ground_state": {"method": "r²SCAN", "program": "our DFT code", "energy_above_hull_meV_per_atom": 51, "magnetic_order": "none"}, "notes_on_the_results": {"notes": ["Within 1.5 eV of the Fermi level the density of states, per eV and atom and averaged over about 0.1 eV, is highest (0.44) at −0.95 eV. Within 1.5 eV of the Fermi level it is lowest (0.23) at +0.85 eV."]}, "run_times": {"this_property": ["Our DFT code, r²SCAN single point with density of states (12 atoms, 270 k-points, 1,408-point k-mesh for the density of states): 57 s on 16 vCPUs (AMD EPYC)."]}}